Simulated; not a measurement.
{"material": "amorphous Ti₉₂La₈ oxide", "family": "amorphous high-κ oxides", "design": {"base": "Ti", "second": "La", "second_percent": 8, "third": null, "third_percent": 0, "fourth": null, "fourth_percent": 0, "nitrogen": 0}, "nominal_atomic_percent": {"La": 2.7, "O": 66.22, "Ti": 31.08}, "method": "One cell of this glass, which learned potentials quenched from the melt and DFT then relaxed. One cell's values scatter about the glass's. Springs kept the hot anions from pairing. So fast a quench leaves more disorder than a real glass has, and the composition may really crystallise or unmix. VASP then calculated the cells in r²SCAN+rVV10 at one k-point, without spin. A cell counts as relaxed if no force is over 0.15 eV/Å. A learned potential proposes how the ions follow a strain or a field, and directions in which it slides are pinned. That can leave one cell's modulus a fifth too high. The moduli are Voigt's averages, an upper bound. Neighbours are counted within 1.32 times the cation's usual distance to its three nearest anions, and their means are over the cations. The mean bond length averages each kind of bond's median. The formation energy is from the elements' crystals and molecules, whose runs had their own cutoff and k-meshes, with no correction. The electrons' responses are plain r²SCAN's. The spectrum is of independent electrons on a finer mesh, with the empty bands raised by HSE06's shift. Tauc's line is fitted where α is 30,000 to 200,000 per cm, and no gap is given where it ends well below the cells' lowest transitions. The index is at 633 nm, from ε∞ in a finite field, with that spectrum's dispersion.", "check_against_measurements": {"summary": "Against measurements on dense films and bulk glasses of oxides and oxynitrides, this method's mean error, and its root-mean-square error in a change, were: density 1% low and 5% (45 cases); Young's modulus 18% low and 21% (29 cases); index 1% high and 3% (34 cases); dielectric constant κ 3% low and 37% (76 cases); Tauc gap 13% low and 23% (31 cases, and 1 with no value). Over amorphous materials of all sorts, they were 1% high and 2% for 50 bond lengths, and 1% high and 13% for 53 coordination numbers. No formation energy or thermal conductivity was compared.", "properties": {"density": {"bar": "met", "least_change_taken_as_resolved": "12%"}, "Young's modulus": {"bar": "missed, with an error in a change of 21% (23% among films), against a bar of 11% and 64% for predicting no change", "least_change_taken_as_resolved": "26%"}, "refractive index": {"bar": "missed, with an error in a change of 4.1% among films, against a bar of 3.5% and 19% for predicting no change", "least_change_taken_as_resolved": "7%"}, "dielectric constant κ": {"bar": "missed, with an error in a change of 37% (45% among films), against a bar of 15% and 90% for predicting no change", "least_change_taken_as_resolved": "57%"}, "Tauc gap": {"bar": "missed, with an error in a change of 23%, against a bar of 9% and 39% for predicting no change", "least_change_taken_as_resolved": "26%"}, "mean bond length": {"bar": "missed, with an error in a change of 2.7% among films, against a bar of 2% and 22% for predicting no change", "least_change_taken_as_resolved": "4%"}, "mean coordination number": {"bar": "missed, with an error in a change of 13% (15% among films), against a bar of 10% and 69% for predicting no change", "least_change_taken_as_resolved": "17%"}}}, "atoms_in_the_cell": {"La": 2, "O": 65, "Ti": 31}, "density_g_per_cm3": 4.063, "youngs_modulus_gpa": 97.096, "mean_coordination": 5.636, "mean_bond_length_angstrom": 1.975, "formation_energy_ev_per_atom": -3.337, "static_dielectric_constant": 26.08, "refractive_index": 2.378, "tauc_gap_ev": 4.241, "bulk_modulus_gpa": 91.684, "shear_modulus_gpa": 36.682, "electronic_dielectric_constant": 5.326, "hse06_gap_between_levels_at_gamma_ev": 4.302, "failures": [], "structure_from_the_learned_potential": {"cubic_cell_side_angstrom": 10.473, "positions_angstrom": {"La": [[2.706, 3.507, 4.753], [8.996, 4.567, 1.28]], "O": [[3.297, 0.358, 0.317], [0.4, 8.662, 10.188], [4.638, 4.083, 1.578], [9.112, 2.163, 0.615], [2.428, 4.922, 2.793], [0.807, 3.746, 0.742], [1.842, 8.125, 2.326], [3.006, 5.897, 0.262], [5.516, 4.424, 4.679], [6.439, 6.473, 6.529], [10.38, 4.924, 3.225], [1.003, 0.152, 1.694], [5.782, 6.094, 0.026], [7.107, 8.054, 3.085], [5.154, 7.872, 4.729], [8.22, 6.815, 0.893], [8.169, 5.713, 4.535], [10.182, 2.216, 2.956], [1.375, 9.371, 4.868], [10.177, 3.408, 5.449], [2.391, 2.321, 2.005], [4.5, 7.225, 8.479], [3.891, 0.403, 5.83], [2.02, 10.078, 8.208], [4.487, 1.386, 8.499], [8.219, 8.437, 5.342], [1.64, 1.423, 4.644], [1.159, 5.518, 6.158], [7.719, 0.232, 2.138], [5.828, 9.288, 7.246], [2.836, 8.412, 10.253], [6.728, 1.634, 6.9], [1.222, 6.459, 8.713], [4.71, 7.581, 1.874], [9.385, 0.065, 4.509], [6.533, 0.006, 4.611], [7.259, 2.883, 2.371], [2.158, 1.877, 7.157], [7.01, 4.199, 7.567], [6.907, 0.908, 9.573], [2.689, 6.961, 4.233], [0.209, 8.227, 6.831], [8.497, 9.878, 7.681], [3.45, 3.23, 10.094], [0.215, 7.031, 4.401], [9.622, 8.829, 2.524], [8.285, 9.324, 10.428], [9.159, 2.416, 8.174], [4.516, 2.254, 3.493], [2.985, 8.455, 6.491], [9.218, 5.145, 9.189], [3.964, 5.91, 6.322], [6.706, 5.365, 2.495], [6.741, 3.383, 10.107], [9.268, 5.806, 6.816], [4.645, 4.437, 8.445], [0.312, 6.474, 1.175], [3.647, 9.982, 3.091], [0.771, 1.244, 9.825], [0.104, 0.688, 6.606], [5.518, 9.118, 10.017], [5.407, 1.24, 1.174], [7.565, 7.46, 8.679], [1.185, 3.646, 8.372], [4.179, 3.204, 6.466]], "Ti": [[1.75, 10.036, 9.931], [2.217, 0.03, 6.283], [1.541, 7.399, 5.795], [5.336, 4.705, 6.526], [5.735, 3.659, 3.016], [9.878, 5.265, 4.969], [0.459, 1.893, 8.137], [7.394, 2.442, 8.36], [4.618, 7.588, 6.677], [9.564, 9.509, 6.306], [0.451, 1.931, 1.331], [4.444, 7.478, 10.186], [4.985, 0.441, 10.005], [2.585, 4.042, 1.099], [0.288, 5.175, 7.958], [3.872, 8.159, 3.378], [7.097, 7.132, 4.855], [10.352, 1.731, 4.742], [3.813, 1.084, 2.214], [0.825, 9.434, 3.056], [6.548, 6.871, 1.708], [1.225, 6.324, 2.948], [7.432, 1.579, 1.006], [9.395, 8.243, 0.788], [7.278, 9.192, 8.857], [5.695, 0.296, 6.196], [1.576, 7.034, 10.38], [3.454, 2.852, 8.192], [7.937, 5.786, 8.007], [7.868, 9.742, 3.636], [5.186, 4.328, 10.214]]}}, "structure_relaxed_by_dft": {"cubic_cell_side_angstrom": 10.462, "positions_angstrom": {"La": [[2.709, 3.382, 4.736], [8.969, 4.566, 1.251]], "O": [[3.312, 0.395, 0.278], [0.391, 8.658, 10.186], [4.63, 4.07, 1.581], [9.112, 2.154, 0.603], [2.396, 4.881, 2.816], [0.814, 3.738, 0.747], [1.882, 8.04, 2.252], [2.991, 5.885, 0.304], [5.494, 4.445, 4.666], [6.416, 6.495, 6.537], [10.322, 4.874, 3.217], [1.069, 0.143, 1.539], [5.773, 6.106, 0.026], [7.15, 8.026, 3.095], [5.14, 7.855, 4.705], [8.229, 6.848, 0.899], [8.136, 5.658, 4.572], [10.202, 2.1, 2.947], [1.294, 9.329, 4.826], [10.208, 3.359, 5.445], [2.405, 2.313, 2.007], [4.47, 7.254, 8.468], [3.869, 0.432, 5.806], [2.062, 10.078, 8.201], [4.52, 1.417, 8.445], [8.213, 8.406, 5.361], [1.621, 1.324, 4.622], [1.156, 5.481, 6.175], [7.734, 0.228, 2.174], [5.805, 9.3, 7.232], [2.841, 8.415, 10.274], [6.73, 1.65, 6.855], [1.245, 6.46, 8.737], [4.739, 7.609, 1.876], [9.177, 0.161, 4.682], [6.416, 10.413, 4.58], [7.252, 2.874, 2.351], [2.162, 1.902, 7.119], [6.985, 4.217, 7.551], [6.915, 0.91, 9.551], [2.659, 6.945, 4.219], [0.235, 8.2, 6.823], [8.507, 9.891, 7.705], [3.447, 3.233, 10.077], [0.193, 6.938, 4.424], [9.742, 8.903, 2.581], [8.287, 9.348, 0.0], [9.144, 2.426, 8.137], [4.548, 2.218, 3.469], [2.975, 8.474, 6.428], [9.201, 5.146, 9.198], [3.939, 5.956, 6.324], [6.717, 5.353, 2.471], [6.723, 3.382, 10.079], [9.26, 5.789, 6.827], [4.615, 4.476, 8.441], [0.283, 6.476, 1.198], [3.467, 9.953, 3.069], [0.774, 1.262, 9.767], [0.166, 0.635, 6.618], [5.519, 9.125, 9.996], [5.415, 1.214, 1.161], [7.567, 7.472, 8.685], [1.183, 3.653, 8.36], [4.187, 3.223, 6.461]], "Ti": [[1.754, 10.038, 9.921], [2.188, 0.001, 6.254], [1.545, 7.345, 5.796], [5.299, 4.75, 6.526], [5.739, 3.665, 3.019], [9.86, 5.22, 4.978], [0.452, 1.903, 8.089], [7.372, 2.452, 8.324], [4.624, 7.641, 6.678], [9.543, 9.484, 6.322], [0.454, 1.92, 1.278], [4.45, 7.505, 10.176], [4.991, 0.467, 9.956], [2.598, 4.057, 1.098], [0.296, 5.188, 7.974], [3.862, 8.133, 3.378], [7.095, 7.096, 4.854], [10.308, 1.692, 4.731], [3.801, 1.075, 2.187], [1.033, 9.453, 2.975], [6.563, 6.874, 1.703], [1.194, 6.275, 2.954], [7.434, 1.545, 1.02], [9.415, 8.281, 0.862], [7.302, 9.21, 8.894], [5.652, 0.324, 6.19], [1.57, 7.044, 10.412], [3.436, 2.867, 8.171], [7.926, 5.79, 8.019], [7.831, 9.737, 3.694], [5.183, 4.335, 10.198]]}}, "run_times": ["melt and quench on the learned potential PET-MAD-S 1.6 (with VASP's single points, to correct its pressure), 6 runs (98 to 101 atoms): 5,655 to 8,826 s each on 4 vCPUs (AMD EPYC, Intel Xeon).", "r²SCAN+rVV10 relaxation in VASP, 6 runs (98 to 101 atoms): 497 to 6,411 s each on 16 vCPUs (AMD EPYC, Intel Xeon).", "r²SCAN response to a field in VASP, 4 runs (98 to 101 atoms): 1,534 to 3,103 s each on 16 vCPUs (AMD EPYC, Intel Xeon).", "r²SCAN+rVV10 force constants in VASP, 4 runs (98 to 101 atoms): 761 to 1,482 s each on 16 vCPUs (AMD EPYC, Intel Xeon).", "r²SCAN+rVV10 elastic constants in VASP, 6 runs (98 to 101 atoms): 1,122 to 4,614 s each on 16 vCPUs (AMD EPYC, Intel Xeon).", "HSE06 levels in VASP, 4 runs (98 to 101 atoms): 233 to 384 s each on 16 vCPUs (AMD EPYC, Intel Xeon).", "r²SCAN optical spectrum in VASP, 4 runs (98 to 101 atoms): 705 to 1,326 s each on 16 vCPUs (AMD EPYC, Intel Xeon)."]}